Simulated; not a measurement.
{"formula": "Tl2Ca4O6(CO3)", "space_group": "Imm2", "property": "spin–orbit splittings at the band edges", "method": {"name": "r²SCAN with spin–orbit coupling", "program": "dft", "known_error": "In our tests on 11 semiconductors with no atom heavier than tellurium, r²SCAN's split-off energies were typically 5% under the measured ones (in Carrier and Wei, arXiv:cond-mat/0403409), while its gaps are usually too narrow, and its spin splittings have had only one test against measurement (Sakano et al., arXiv:1205.3005)."}, "notes": ["The bands, and so the gap, were made self-consistent with spin–orbit coupling, with no atom moved.", "Coordinates of k are in the reciprocal axes of the conventional cell.", "The remaining notes are on the crystal's structure and ground state.", "The gap in r²SCAN is typically 20 to 30% too narrow, by our tests."], "values": {"r²SCAN_gap_without_the_coupling_eV": 1.76, "r²SCAN_gap_with_the_coupling_eV": 1.76, "valence_top_at": "zone-boundary point k = (0.5, 0, 0.5)", "conduction_bottom_at": "Γ", "valence_spin_splitting_meV": 0, "valence_spin_splitting_coefficient_α_eV_Å": "under 0.05", "conduction_spin_splitting_meV": 0, "conduction_spin_splitting_coefficient_α_eV_Å": "under 0.05"}, "structure": {"cell": {"a": 4.833, "b": 18.202, "c": 4.775}, "sites": [["Tl", "4d", 0, 0.2537, 0], ["Ca", "4d", 0, 0.1087, 0.487], ["Ca", "4d", 0, 0.3919, 0.5034], ["C", "2a", 0, 0, 1.0093], ["O", "2a", 0, 0, 0.7402], ["O", "4c", 0.2285, 0, 0.1462], ["O", "4d", 0, 0.1378, 0.9948], ["O", "4d", 0, 0.2502, 0.4997], ["O", "4d", 0, 0.3712, 0.0025]], "relaxed_in": "r²SCAN", "starting_structure": "a calculated one from the Materials Project"}, "ground_state": {"method": "r²SCAN", "program": "dft", "energy_above_hull_meV_per_atom": 6, "magnetic_order": "none"}, "notes_on_the_results": {"notes": ["Without the coupling, neither edge is a threefold level that lies clear of the other bands, so no split-off energy is given.", "Spins at the valence edge: the band's two branches lie within 1 meV of each other. Near the zone-boundary point k = (0.5, 0, 0.5) they have no splitting that is linear in k, or one with a coefficient under 0.05 eV Å.", "Spins at the conduction edge: the band's two branches lie within 1 meV of each other. Near Γ they have no splitting that is linear in k, or one with a coefficient under 0.05 eV Å."]}, "run_times": {"this_property": ["r²SCAN+SOC single point with band energies (16 atoms, 48 k-points, with a search for the band edges over many further k-points): 75 s on 16 vCPUs (Intel Xeon)."]}}